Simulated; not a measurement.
{"formula": "LuSn2", "space_group": "Cmcm", "property": "shifts of the vibrations at Γ with pressure", "method": {"name": "harmonic modes at Γ, from force constants by perturbation theory in r²SCAN, in cells with 2% less and more volume, with the shape and atoms relaxed", "program": "The DFT code, with our own scripts for the modes and their slopes", "known_error": "In our only test on a metal, Sb, the slope was nearly twice the measured one, while in 14 insulators without moments, half of 62 measured slopes, all under 10 cm⁻¹ per GPa, were met within 0.4."}, "notes": ["A Grüneisen parameter is −d ln ν/d ln V, and a slope is that times the frequency over the bulk modulus, both at zero pressure and 0 K.", "In our tests, two codes' Grüneisen parameters differed by up to 0.15 for lines above 170 cm⁻¹, and mostly by up to 0.4 for those from 90 to 150, and none under 90 was compared. For a line near 90 cm⁻¹ that pressure softens fast, they were −5.9 and −4.4.", "In our tests on 20 non-magnetic metals in r²SCAN, 1.5 times the k-points along each axis changed the highest line's Grüneisen parameter by 3% or less in 18, and by 10 and 14% in the other two.", "The k-points can move a metal's low modes far: in our tests a denser mesh raised one by half in one metal, and made a large imaginary one real in another.", "The values leave out spin–orbit coupling."], "caution": "Some of these results are doubtful; see the notes after them.", "structure": {"cell": {"a": 4.326, "b": 16.143, "c": 4.295}, "sites": [["Lu", "4c", 0, 0.0992, 0.25], ["Sn", "4c", 0, 0.4365, 0.25], ["Sn", "4c", 0, 0.7495, 0.25]], "relaxed_in": "r²SCAN", "starting_structure": "a calculated one from the Materials Project"}, "values": {"highest_mode_slope_cm-1_per_GPa": 3.5, "highest_mode_gruneisen_parameter": 1.4, "least_gruneisen_parameter_of_modes_from_50_cm-1": 1.4, "modes": [{"frequency_cm-1": 56, "symmetry": "B3u", "allowed_in": "infrared", "gruneisen_parameter": 2.5, "slope_cm-1_per_GPa": 2.1, "kinetic_energy_and_motion": "Sn 88%"}, {"frequency_cm-1": 58, "symmetry": "B1u", "allowed_in": "infrared", "gruneisen_parameter": 2.4, "slope_cm-1_per_GPa": 2.1, "kinetic_energy_and_motion": "Sn 86%"}, {"frequency_cm-1": 62, "symmetry": "B1g", "allowed_in": "Raman", "gruneisen_parameter": 2.3, "slope_cm-1_per_GPa": 2.2, "kinetic_energy_and_motion": "Lu 55%, Sn 45%"}, {"frequency_cm-1": 77, "symmetry": "B2u", "allowed_in": "infrared", "gruneisen_parameter": 2.3, "slope_cm-1_per_GPa": 2.8, "kinetic_energy_and_motion": "Sn 77%, Lu 23%"}, {"frequency_cm-1": 81, "symmetry": "B3g", "allowed_in": "Raman", "gruneisen_parameter": 1.7, "slope_cm-1_per_GPa": 2.1, "kinetic_energy_and_motion": "Lu 83%, Sn 17%"}, {"frequency_cm-1": 84, "symmetry": "Ag", "allowed_in": "Raman", "gruneisen_parameter": 2.5, "slope_cm-1_per_GPa": 3.2, "kinetic_energy_and_motion": "Sn 100%"}, {"frequency_cm-1": 93, "symmetry": "Ag", "allowed_in": "Raman", "gruneisen_parameter": 2.2, "slope_cm-1_per_GPa": 3.1, "kinetic_energy_and_motion": "Lu 89%"}, {"frequency_cm-1": 118, "symmetry": "B2u", "allowed_in": "infrared", "gruneisen_parameter": 2.0, "slope_cm-1_per_GPa": 3.6, "kinetic_energy_and_motion": "Sn 65%, Lu 35%"}, {"frequency_cm-1": 127, "symmetry": "B1g", "allowed_in": "Raman", "gruneisen_parameter": 2.0, "slope_cm-1_per_GPa": 3.9, "kinetic_energy_and_motion": "Sn 93%"}, {"frequency_cm-1": 134, "symmetry": "B3g", "allowed_in": "Raman", "gruneisen_parameter": 1.9, "slope_cm-1_per_GPa": 3.8, "kinetic_energy_and_motion": "Sn 99%"}, {"frequency_cm-1": 135, "symmetry": "B1u", "allowed_in": "infrared", "gruneisen_parameter": 1.8, "slope_cm-1_per_GPa": 3.8, "kinetic_energy_and_motion": "Sn 56%, Lu 44%"}, {"frequency_cm-1": 138, "symmetry": "Ag", "allowed_in": "Raman", "gruneisen_parameter": 1.4, "slope_cm-1_per_GPa": 3.1, "kinetic_energy_and_motion": "Sn 89%"}, {"frequency_cm-1": 140, "symmetry": "B1g", "allowed_in": "Raman", "gruneisen_parameter": 1.8, "slope_cm-1_per_GPa": 4.0, "kinetic_energy_and_motion": "Sn 62%, Lu 38%"}, {"frequency_cm-1": 152, "symmetry": "B3u", "allowed_in": "infrared", "gruneisen_parameter": 1.7, "slope_cm-1_per_GPa": 4.1, "kinetic_energy_and_motion": "Sn 55%, Lu 45%"}, {"frequency_cm-1": 167, "symmetry": "B3g", "allowed_in": "Raman", "gruneisen_parameter": 1.4, "slope_cm-1_per_GPa": 3.5, "kinetic_energy_and_motion": "Sn 83%, Lu 17%"}], "bulk_modulus_GPa": 65, "percent_change_of_axes_for_1_percent_of_volume": {"a": 0.27, "b": 0.48, "c": 0.25}}, "ground_state": {"method": "r²SCAN", "program": "dft", "energy_above_hull_meV_per_atom": 0, "magnetic_order": "none"}, "notes_on_the_results": {"notes": ["If it's really a metal, free electrons largely hide the infrared lines.", "A separate calculation of its harmonic spectrum, by frozen waves, found no imaginary mode at its own wavevectors."]}, "run_times": {"this_property": ["r²SCAN relaxation in a fixed cell, 8 runs (6 atoms, 576 k-points): from 7 s (1 step) to 22 s (3 steps) on 16 vCPUs, summing to 1.7 min.", "r²SCAN DFPT Γ-point phonons with their ground state, 3 runs (6 atoms, 576 k-points): 11 min each on 16 vCPUs (Intel Xeon), summing to 33 min.", "Together these used 9.1 vCPU-hours."]}}